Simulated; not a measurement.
{"formula": "GeAsSe", "space_group": "Pnna", "property": "a dopant's or impurity's charge states, levels and formation energy", "of": {"defect": "interstitial N"}, "series": ["Guests between the atoms in GeAsSe (Pnna)", "N between the atoms in different crystals"], "results": {"r²SCAN+rVV10": {"method": {"name": "r²SCAN+rVV10 supercell at one k-point, searched from several starting structures in PBEsol, corrected for its size, and set against HSE06's band edges, with the energies of the states that are stable or nearly so from a larger supercell of 96 atoms", "program": "VASP 6.6.1 for the supercells and the alignment of the band edges, and our DFT code for the host's permittivities, gap in HSE06 and competing phases, with our own scripts for the search, the relaxations and the size correction", "known_error": "As it's run here, against 10 measured levels of interstitials (all in Si or Ge), this method was 0.08 eV off on average, or 7% of the gap (18% at worst), where guessing mid-gap is 27% off. Any that it didn't find in the gap (2) count as at its edge. That passed our mark. The tests of the method as it's run here weren't blind: the calculation, and our rules for which values count, were refined after results on those cases had been seen, though nothing was fitted to them. Formation energies were checked only for 8 interstitial 3d metals in Si, and were 0.43 eV (16%) from measured ones on average, and mostly too low.", "formation_energies": "They are VASP's, all raised by 0.09 eV, which is our DFT code's difference from it on single points at a charge of 0, each with its own elements. That is because VASP's PAW files here are lighter."}, "values": {"host_band_gap_in_HSE06_eV": 2.27, "stable_charges": [1, 0, -1], "transition_levels": [{"charges": "+1/0", "above_valence_band_eV": 0.64, "below_conduction_band_eV": 1.63}, {"charges": "0/-1", "above_valence_band_eV": 1.47, "below_conduction_band_eV": 0.8}], "formation_energy_with_fermi_level_at_valence_band_top_eV": {"+3": 2.16, "+1": 2.15, "0": 2.78, "-1": 4.25, "-2": 6.97, "-3": 9.05}, "formation_energy_with_fermi_level_in_mid_gap_eV": 2.78, "growth_for_these_energies": {"favours_the_defect": "most", "chemical_potentials_from_elements_at_0_K_eV": {"N": -1.03}, "in_equilibrium_with": ["N₂ gas at 1000 K and 1 bar"]}, "unpaired_electrons": {"+1": 0, "0": 1, "-1": 0}}, "bader_charges": {"method": "Bader's partition of r²SCAN+rVV10's density in our DFT code, on VASP's structures and spins, in units of e. They are usually much smaller than formal charges.", "by_the_cell's_charge": {"+1": {"guest": -1.46, "nearest_neighbours": [{"element": "Ge", "count": 2, "mean_charge": 1.12, "in_the_perfect_crystal": 0.71}, {"element": "As", "count": 1, "mean_charge": 0.64, "in_the_perfect_crystal": -0.15}]}, "0": {"guest": -1.51, "nearest_neighbours": [{"element": "Ge", "count": 2, "mean_charge": 1.13, "in_the_perfect_crystal": 0.71}, {"element": "As", "count": 1, "mean_charge": 0.55, "in_the_perfect_crystal": -0.15}]}, "−1": {"guest": -1.48, "nearest_neighbours": [{"element": "Ge", "count": 2, "mean_charge": 1.12, "in_the_perfect_crystal": 0.71}, {"element": "As", "count": 1, "mean_charge": 0.37, "in_the_perfect_crystal": -0.15}]}}}, "second_code": {"method": "Our DFT code repeated the stable states in r²SCAN+rVV10 as single points on VASP's structures and spins, with its own PAW files and its own energies of the elements. It then searched each for a lower electronic state, with the spin free and the atoms held. The structures, the band edges, any change in a larger supercell and any hydrogen-like estimate are taken from the first calculation, so those aren't checked.", "levels_above_valence_band": {"(+1/0)": {"VASP_eV": 0.64, "dft_eV": 0.63, "difference_as_percent_of_the_gap": -0.4}, "(0/−1)": {"VASP_eV": 1.47, "dft_eV": 1.48, "difference_as_percent_of_the_gap": 0.4}}, "formation_energy_from_the_elements_in_mid_gap": {"VASP_eV": 1.67, "dft_eV": 1.75, "difference_as_percent": 5.2}, "search_by_charge": {"+1": "It found no state more than 0.05 eV lower.", "0": "It found no state more than 0.05 eV lower.", "−1": "It found no state more than 0.05 eV lower."}}, "g0w0": {"method": "Our DFT code ran G₀W₀ from r²SCAN, without spin–orbit coupling, on the host's own cell, with a k-mesh of 3×2×2, and on the defect's closed shells, with the supercell's 48 sites and one k-point. A closed shell's quasiparticle gives the level with the atoms held, and our own code corrects that for the cell's size, taking its charge as a point. VASP's energy of the relaxation that follows is added where an electron leaves, and subtracted where one arrives. A level that takes several electrons at once is the mean of its steps. These levels weren't converged in the cell's size or checked against measurements, and a d or f level can depend strongly on the functional from which G₀W₀ starts.", "host's_gap_eV": 2.42, "levels": {"(+1/0)": {"r²SCAN+rVV10's_level_as_percent_of_HSE06's_gap": 28, "G₀W₀'s_level_above_its_valence_band_eV": 0.78, "as_percent_of_its_gap": 32, "steps": [{"from_charge": 1, "to_charge": 0, "change_in_a_larger_supercell_eV": -0.08}]}, "(0/−1)": {"r²SCAN+rVV10's_level_as_percent_of_HSE06's_gap": 65, "G₀W₀'s_level_above_its_valence_band_eV": 1.62, "as_percent_of_its_gap": 67, "steps": [{"from_charge": -1, "to_charge": 0, "change_in_a_larger_supercell_eV": 0.06}]}}}}, "HSE06": {"method": {"name": "HSE06 supercell at one k-point, with the atoms relaxed from where r²SCAN+rVV10 left them after a search in PBEsol, and corrected for its size, with r²SCAN+rVV10's changes of energy in a larger supercell of 96 atoms", "program": "Our DFT code, after the semilocal runs in VASP 6.6.1, with our own scripts for the search, the relaxations and the size correction", "known_error": "As it's run here, against 9 measured levels of interstitials (all in Si or Ge), this method was 0.13 eV off on average, or 12% of the gap (28% at worst), where guessing mid-gap is 26% off. Any that it didn't find in the gap (2) count as at its edge. That missed our pass mark, since it lacked over a fifth of the levels. It gave no value for 1 more. The tests of the method as it's run here weren't blind: the calculation, and our rules for which values count, were refined after results on those cases had been seen, though nothing was fitted to them."}, "values": {"host_band_gap_eV": 2.29, "stable_charges": [1, 0, -1], "further_charges_may_be_stable": true, "transition_levels": [{"charges": "+1/0", "above_valence_band_eV": 0.64, "below_conduction_band_eV": 1.65}, {"charges": "0/-1", "above_valence_band_eV": 1.57, "below_conduction_band_eV": 0.72}]}}, "DD-RSH-CAM": {"method": {"name": "DD-RSH-CAM supercell at one k-point, with the atoms relaxed from where r²SCAN+rVV10 left them after a search in PBEsol, and corrected for its size, with r²SCAN+rVV10's changes of energy in a larger supercell of 96 atoms", "program": "Our DFT code, after the semilocal runs in VASP 6.6.1, with our own scripts for the search, the relaxations and the size correction", "known_error": "As it's run here, against 9 measured levels of interstitials (all in Si or Ge), this method was 0.23 eV off on average, or 20% of the gap (54% at worst), and mostly too high, where guessing mid-gap is 26% off. Any that it didn't find in the gap (2) count as at its edge. That missed our pass mark, since it lacked over a fifth of the levels. It gave no value for 1 more. The tests of the method as it's run here weren't blind: the calculation, and our rules for which values count, were refined after results on those cases had been seen, though nothing was fitted to them."}, "values": {"host_band_gap_eV": 2.46, "stable_charges": [1, 0, -1], "further_charges_may_be_stable": true, "transition_levels": [{"charges": "+1/0", "above_valence_band_eV": 0.72, "below_conduction_band_eV": 1.74}, {"charges": "0/-1", "above_valence_band_eV": 1.64, "below_conduction_band_eV": 0.82}]}}}, "formation_energy_from_the_elements_in_mid_gap": {"about": "The guest comes from its element at 0 K, and any atom that it replaces returns to its own, so no compound limits their chemical potentials. The Fermi level is in the middle of HSE06's gap, and each method has its own lowest charge there. The elements have r²SCAN's structures and magnetic orders in each method, but for weak moments and moves worth under 0.05 eV, and any change that r²SCAN found in a larger supercell is added in each. Unless it's noted otherwise, the r²SCAN and rev-vdW-DF2 values are VASP's, shifted by our DFT code's difference from it on single points in r²SCAN. The HSE06 value comes from the same code and supercells as its levels, with no dispersion forces. The rev-vdW-DF2 value comes from single points in VASP on r²SCAN's structures and spins, at each charge within 0.5 eV of the lowest in r²SCAN. HSE06's and rev-vdW-DF2's formation energies haven't been checked against measurements.", "r²SCAN+rVV10": {"program": "VASP, shifted towards our DFT code", "charge": 0, "energy_eV": 1.75}, "HSE06": {"program": "our DFT code", "charge": 0, "energy_eV": 2.06, "by_charge_with_fermi_level_at_valence_band_top_eV": {"+1": 1.42, "0": 2.06, "−1": 3.63}}, "rev-vdW-DF2": {"program": "VASP, shifted towards our DFT code", "charge": 0, "energy_eV": 1.72}, "agreement": {"on_the_sign": "they agree", "spread_eV": 0.34, "spread_as_percent_of_the_mean_size": 18}}, "explaining_quantities": {"about": "These are for the first supercell, and the charges that came out stable, except those whose energy is only an estimate. Each functional relaxes from the last one's structure, and stops once it's predicted to gain under 8 meV more (16 in r²SCAN, after its first step), so distances may be a few hundredths of an Å off its own minimum, or still the last one's. One k-point can split bonds that should be equal, by as much as 6% for a soft centre in a narrow gap, and so a splitting of that size doesn't show a real distortion. A guest's move off its site may be false too. Orbitals are Kohn–Sham ones at the supercell's one k-point, which misses the band edges, and count from that functional's own valence-band top with no correction for the cell's charge, so they aren't transition levels. The nearest atoms needn't all be bonded.", "host_band_edges_on_r²SCAN+rVV10's_structure_with_the_mean_potentials_aligned": {"r²SCAN+rVV10": {"valence_band_top_eV": 0.0, "conduction_band_bottom_eV": 1.8}, "HSE06": {"valence_band_top_eV": -0.23, "conduction_band_bottom_eV": 2.04}}, "host_static_permittivity_in_r²SCAN_principal_values": [7.4, 12.0, 12.9], "r²SCAN+rVV10": {"moments_and_shares": "within VASP's atomic spheres", "by_charge": {"+1": {"nearest_atoms_Å": {"As": [1.88], "Ge": [1.9, 1.92], "Se": [3.41]}, "largest_move_of_a_host_atom_Å": 1.16, "the_cell's_moment_μB": 0, "highest_filled_orbital": {"eV": 0.07, "percent_on_the_guest": 6}, "lowest_empty_orbital": {"eV": 0.96, "percent_on_the_guest": 1}}, "0": {"nearest_atoms_Å": {"As": [1.84], "Ge": [1.89, 1.89], "Se": [3.36]}, "largest_move_of_a_host_atom_Å": 0.86, "the_cell's_moment_μB": 1, "moment_on_the_guest_μB": 0.01, "highest_filled_orbital": {"eV": 0.47, "percent_on_the_guest": 3}, "lowest_empty_orbital": {"eV": 1.34, "percent_on_the_guest": 2}}, "-1": {"nearest_atoms_Å": {"Ge": [1.88, 1.88], "As": [1.9], "Se": [3.41]}, "largest_move_of_a_host_atom_Å": 1.11, "the_cell's_moment_μB": 0, "highest_filled_orbital": {"eV": 0.84, "percent_on_the_guest": 1}, "lowest_empty_orbital": {"eV": 1.85, "percent_on_the_guest": 3}}}}, "HSE06": {"moments_and_shares": "Hirshfeld's and Voronoi's, in our DFT code", "by_charge": {"+2": {"is_settled": false, "nearest_atoms_Å": {"As": [1.84], "Ge": [1.91, 1.93], "Se": [3.44]}, "largest_move_of_a_host_atom_Å": 1.27, "the_cell's_moment_μB": 1, "moment_on_the_guest_μB": 0.11, "highest_filled_orbital": {"eV": 0.03, "percent_on_the_guest": 8}, "lowest_empty_orbital": {"eV": 0.92, "percent_on_the_guest": 10}}, "+1": {"nearest_atoms_Å": {"As": [1.86], "Ge": [1.9, 1.91], "Se": [3.4]}, "largest_move_of_a_host_atom_Å": 1.18, "the_cell's_moment_μB": 0, "highest_filled_orbital": {"eV": 0.03, "percent_on_the_guest": 5}, "lowest_empty_orbital": {"eV": 1.4, "percent_on_the_guest": 3}}, "0": {"nearest_atoms_Å": {"As": [1.84], "Ge": [1.87, 1.87], "Se": [3.36]}, "largest_move_of_a_host_atom_Å": 0.86, "the_cell's_moment_μB": 1, "moment_on_the_guest_μB": 0.03, "highest_filled_orbital": {"eV": 0.46, "percent_on_the_guest": 4}, "lowest_empty_orbital": {"eV": 1.8, "percent_on_the_guest": 3}}, "-1": {"nearest_atoms_Å": {"Ge": [1.87, 1.88], "As": [1.89], "Se": [3.4]}, "largest_move_of_a_host_atom_Å": 1.09, "the_cell's_moment_μB": 0, "highest_filled_orbital": {"eV": 0.99, "percent_on_the_guest": 2}, "lowest_empty_orbital": {"eV": 2.36, "percent_on_the_guest": 3}}}}, "DD-RSH-CAM": {"moments_and_shares": "Hirshfeld's and Voronoi's, in our DFT code", "by_charge": {"+3": {"is_settled": false, "nearest_atoms_Å": {"As": [1.78], "Ge": [1.95, 1.96], "Se": [3.49]}, "largest_move_of_a_host_atom_Å": 1.37, "the_cell's_moment_μB": 0, "highest_filled_orbital": {"eV": -0.08, "percent_on_the_guest": 1}, "lowest_empty_orbital": {"eV": 1.46, "percent_on_the_guest": 6}}, "+2": {"is_settled": false, "nearest_atoms_Å": {"As": [1.83], "Ge": [1.9, 1.92], "Se": [3.44]}, "largest_move_of_a_host_atom_Å": 1.26, "the_cell's_moment_μB": 1, "moment_on_the_guest_μB": 0.12, "highest_filled_orbital": {"eV": -0.01, "percent_on_the_guest": 6}, "lowest_empty_orbital": {"eV": 1.06, "percent_on_the_guest": 9}}, "+1": {"nearest_atoms_Å": {"As": [1.85], "Ge": [1.89, 1.91], "Se": [3.4]}, "largest_move_of_a_host_atom_Å": 1.17, "the_cell's_moment_μB": 0, "highest_filled_orbital": {"eV": 0.01, "percent_on_the_guest": 4}, "lowest_empty_orbital": {"eV": 1.57, "percent_on_the_guest": 3}}, "0": {"nearest_atoms_Å": {"As": [1.83], "Ge": [1.86, 1.86], "Se": [3.36]}, "largest_move_of_a_host_atom_Å": 0.85, "the_cell's_moment_μB": 1, "moment_on_the_guest_μB": 0.03, "highest_filled_orbital": {"eV": 0.46, "percent_on_the_guest": 3}, "lowest_empty_orbital": {"eV": 1.94, "percent_on_the_guest": 3}}, "-1": {"nearest_atoms_Å": {"Ge": [1.85, 1.86], "As": [1.87], "Se": [3.4]}, "largest_move_of_a_host_atom_Å": 1.07, "the_cell's_moment_μB": 0, "highest_filled_orbital": {"eV": 1.0, "percent_on_the_guest": 2}, "lowest_empty_orbital": {"eV": 2.54, "percent_on_the_guest": 3}}}}}, "structure": {"host": {"relaxed_in": "r²SCAN+rVV10", "relaxed_by": "our DFT code", "cell": {"a": 5.086, "b": 10.189, "c": 11.909}, "sites": [["Ge", "4c", 0.25, 0, 0.2344], ["Ge", "4d", 0.7054, 0.25, 0.25], ["As", "8e", 0.0785, 0.5855, 0.8689], ["Se", "8e", 0.0714, 0.6565, 0.3899]], "starting_structure": "a measured one from the Crystallography Open Database"}, "defect_in_r²SCAN+rVV10": {"supercell_vectors_Å": [[10.172, 0.0, 0.0], [0.0, 10.189, 0.0], [0.0, 0.0, 11.909]], "the_16_nearest_atoms_from_the_guest_by_charge_Å": {"+1": [["As", 0.93, -0.6, 1.51], ["Ge", -1.27, -1.04, -0.97], ["Ge", 1.15, 1.27, -0.87], ["Se", -2.25, 0.41, -2.54], ["Se", -2.39, 2.41, 0.83], ["Se", 2.67, 2.15, 0.79], ["As", 2.43, -2.46, 0.83], ["Se", 2.59, 0.18, -2.44], ["Se", -0.26, -2.66, -2.37], ["As", -2.99, -1.98, 0.62], ["As", 0.22, 3.06, -2.26], ["Ge", 0.99, -3.77, -0.66], ["Ge", 3.71, -1.22, -0.9], ["Ge", -3.68, 1.39, -0.88], ["As", -0.37, -1.78, 3.62], ["Se", 0.36, 2.44, 3.42]], "0": [["As", 0.7, -0.59, -1.6], ["Ge", 1.18, 1.28, 0.75], ["Ge", -1.34, -1.02, 0.86], ["Se", -2.39, 0.47, 2.32], ["Se", -2.36, 2.3, -1.12], ["As", 2.29, -2.42, -1.01], ["Se", 2.6, 2.11, -1.03], ["Se", -0.36, -2.68, 2.23], ["Se", 2.69, 0.22, 2.25], ["As", -2.93, -2.05, -0.8], ["As", 0.19, 3.06, 2.06], ["Ge", 0.9, -3.76, 0.49], ["Ge", 3.67, -1.26, 0.65], ["Ge", -3.75, 1.35, 0.56], ["Ge", -1.47, 3.86, 0.41], ["Se", 0.21, 2.27, -3.74]], "-1": [["Ge", -1.28, -1.06, -0.88], ["Ge", 1.19, 1.18, -0.87], ["As", 0.93, -0.5, 1.58], ["Se", 2.68, 1.93, 0.86], ["Se", -2.39, 2.28, 0.89], ["Se", -2.33, 0.31, -2.49], ["As", 2.34, -2.46, 0.94], ["Se", -0.32, -2.75, -2.26], ["Se", 2.65, 0.05, -2.39], ["As", -2.97, -2.05, 0.71], ["As", 0.29, 3.0, -2.24], ["Ge", 0.97, -3.82, -0.55], ["Ge", 3.68, -1.37, -0.79], ["Ge", -3.72, 1.28, -0.81], ["Ge", -1.4, 3.81, -0.6], ["Se", 0.23, 2.21, 3.57]]}}}, "notes": {"on all the methods": ["Charges from +3 to −3 were calculated, in a supercell of 48 atoms whose images lie 10.2 Å apart. There, at one mean-value k-point, away from Γ, VASP relaxed 167 defect structures with PBEsol, and then, with r²SCAN+rVV10, the best at each charge that the defect held. A relaxation stops, often at its first step in the second functional, once it is predicted to gain under 4 meV more in the first or 8 meV in the second (16 after its first step), and that gain is counted. One that runs out of steps may have up to 50 meV left. The size correction (after Kumagai and Oba) uses a static permittivity of 7.4 to 12.9 by axis. Of the structures in PBEsol, 84 began from random places, at charges of +3, +2, +1, 0, −1, −2 and −3, and 18 of these came to no usable end. Where PBEsol left other forms near the best there, the lowest few were relaxed in r²SCAN+rVV10 too. Last, three in PBEsol began from the best structure of a nearby charge. That stage, with its finds carried to nearby charges, lowered the first supercell's own state by 1.18 eV at +3, 0.56 eV at +2, 0.50 eV at +1, 0.54 eV at 0, 0.34 eV at −1 and 0.23 eV at −2. Since the first supercell's size can decide between close structures, three more of them, at charges of +3 and −3, were relaxed in r²SCAN+rVV10 in a larger one too. No clearly lower state came of that.", "Only its likeliest places and some random ones were calculated, so a lower one may have been missed.", "A guest that takes a host atom's site, and leaves that atom between the others, can count as this defect too, but the search often misses such forms. The values aren't compared with those of the two as separate defects, which may cost less.", "Only the nearest neighbours are listed, so longer bonds may be left out.", "Every value leaves out spin–orbit coupling, which in r²SCAN+rVV10 narrows the host's gap by 0.02 eV (1%).", "The host was relaxed with its symmetry kept. On a coarser k-mesh that both codes took, VASP's gap with the supercell's PAW files differs from our DFT code's in HSE06 by −0.019 eV (−0.8%), and in DD-RSH-CAM by −0.036 eV (−1.5%).", "DD-RSH-CAM's share of exact exchange comes from the electronic permittivity in r²SCAN, and wasn't made self-consistent. Fitted to the screening in the random-phase approximation on r²SCAN's bands, its inverse range is 1.19 Å⁻¹.", "The search can still miss a lower structure. In 91 settled defects of a random sample, twelve further random starting structures at each charge that they held lowered the least energy at some Fermi level by over 0.1 eV in 11, in r²SCAN's first supercell. The median of those falls was 0.4 eV (17% of the gap), and the largest 1.9 eV. Counting unstable charges too, 27 of 424 states fell by over 0.1 eV. This record's values include no such further random structures.", "At a charge of −1 and −2, the stage with random starts replaced the search's earlier state, for a gain of under 0.5 eV. That earlier state didn't go on to any larger supercell or hybrid, where it could be the lower. ", "To scale any error here, 0.1 eV is 4.4% of this crystal's gap in HSE06. The tests and other runs of ours that the methods' notes cite mostly used earlier builds of the programs."], "on r²SCAN+rVV10": ["Aligned by the mean electrostatic potential, HSE06's valence-band top lies 0.23 eV below r²SCAN+rVV10's, and its conduction-band bottom 0.24 eV above r²SCAN+rVV10's, whose gap is 1.80 eV with the supercell's settings. Unless it is said below, a deep level stays put while those edges move, so its depth changes by that edge's shift.", "With r²SCAN+rVV10, VASP also relaxed the states that are stable or nearly so in a larger supercell, of 96 atoms whose images lie 14.4 Å apart, and corrected them likewise. That changed their energies by +0.37 eV at +3, +0.25 eV at +2, +0.13 eV at +1, +0.05 eV at 0, +0.11 eV at −1 and +0.30 eV at −3. The results include those changes, while the structures and the relaxation that follows a capture are the first cell's. Any other charge takes the change of the nearest one that was repeated. Counting from the valence-band top, the first cell alone gave (+3/+1) at 0.11 eV; (+1/0) at 0.72 eV; (0/−1) at 1.41 eV.", "At a charge of −1, it has 2 Ge at 1.88 Å and 1 As at 1.90 Å, and one As atom has moved 1.1 Å away from it. At a charge of +1, it has 1 As at 1.88 Å and 2 Ge at 1.91 Å, and one As atom has moved 1.2 Å away from it.", "At a charge of +3 it or the atoms near it can rearrange, but the best such structure that was found misses being stable by 0.01 eV where it comes nearest: it has 1 As at 1.80 Å and 2 Ge at 1.97 Å, and one As atom has moved 1.3 Å away from it.", "From its element at 0 K, whatever else that would form, it costs 1.03 eV less.", "The atoms then move, by 5.6 amu^½ Å in mass-weighted distance, and give 0.27 eV to phonons, so the emission peaks at 1.20 eV. Of that relaxation, 0.02 eV is the correction for the cell's size, mostly for the ions' polarisation beyond it. The motion and its forces are only those within the cell. By the forces that set off that motion, the phonons' mean energy is 18 meV, and so the Huang–Rhys factor is 15. That makes the band 0.16 eV wide at half its height in the cold, and 0.29 eV at 300 K. The two states' parabolas cross 1.3 eV up, which is the classical barrier to capture without light. Any error in HSE06's gap passes into these energies. Stiff modes rule the phonons' mean energy, so the Huang–Rhys factor is a lower bound. In our tests of an earlier version of this method in GaN, emission peaks were 0.15 to 0.9 eV too low, or 4 to 26% of its gap.", "At a charge of +3, +1 and −3 at least one starting structure didn't settle, or moved atoms too far out for this cell, and is left out.", "These numbers aren't settled, and are only for information. With the Fermi level at the valence-band top, the formation energy came out at 2.33 eV at a charge of +2.", "N₂ is taken as no richer than at 1000 K and 1 bar, and all else is at 0 K.", "At a charge of −2, where it isn't stable, the last carriers may be the band's own, which only so small a cell holds near the defect.", "The chemical potentials rest on energies at 0 K in r²SCAN+rVV10, by our DFT code, of the elements, the host and any competing phases, each relaxed within its symmetry and searched for lower magnetic states in small cells. Those phases were picked from lists of known and predicted crystals by earlier calculations and learned potentials' estimates, so one may have been missed. Unmeasured cells that seem to be only the host with a little of the guest weren't counted."], "on HSE06": ["Our DFT code then relaxed the perfect cell and seven of the defect's structures in HSE06, on the same lattice but without dispersion forces. The perfect cell's atoms moved by up to 0.03 Å, which gained 0.04 eV, and the defect's structures were given the same moves beforehand. The valence-band top and the gap of 2.29 eV are HSE06's by our DFT code for the crystal's own cell, whose atoms were relaxed likewise, but on a k-mesh and with its symmetry kept. That widened the gap by 0.02 eV.", "A charge of +2 isn't counted, since its last carriers may belong to the host, and stay near the defect only in so small a cell. But it may be a real state of the defect.", "At each structure's end our DFT code searched for a lower electronic state, with the net spin free. The atoms were held in that search, so it can miss a state that is lower only once they have moved. For the states that count it found none more than 0.03 eV lower.", "With r²SCAN+rVV10, VASP also relaxed the states that are stable or nearly so in a larger supercell, of 96 atoms whose images lie 14.4 Å apart, and corrected them likewise. That changed their energies by +0.37 eV at +3, +0.25 eV at +2, +0.13 eV at +1, +0.05 eV at 0, +0.11 eV at −1 and +0.30 eV at −3. HSE06 wasn't run in that cell, and its energies at those charges are given the same changes. Any other charge takes the change of the nearest one that was repeated.", "At a charge of 0, with one unpaired electron and 57% of the atoms' spin on one As, it has 1 As at 1.84 Å and 2 Ge at 1.87 Å, and one As atom has moved 0.9 Å away from it. At a charge of +1, it has 1 As at 1.86 Å and 2 Ge at 1.90 Å, and one As atom has moved 1.2 Å away from it. At a charge of +2, with one unpaired electron and 76% of the atoms' spin on one Se, two As and one N, it has 1 As at 1.84 Å and 2 Ge at 1.92 Å, and one As atom has moved 1.3 Å away from it.", "At a charge of +3 it can rearrange, but the best such structure that was found misses being stable by 0.00 eV where it comes nearest: it has 1 As at 1.78 Å and 2 Ge at 1.97 Å, and one As atom has moved 1.4 Å away from it.", "The defect's own relaxation in HSE06 gained 0.03 eV at +3, 0.03 eV at +2, 0.03 eV at +1, 0.04 eV at 0, 0.03 eV at −1, 0.03 eV at −2 and 0.04 eV at −3.", "Of that relaxation, 0.03 eV is the correction for the cell's size, mostly for the ions' polarisation beyond it. The motion and its forces are only those within the cell. By the forces that set off that motion, the phonons' mean energy is 17 meV, and so the Huang–Rhys factor is 16. That makes the band 0.16 eV wide at half its height in the cold, and 0.29 eV at 300 K. The two states' parabolas cross 1.5 eV up, which is the classical barrier to capture without light. Any error in HSE06's gap passes into these energies. Stiff modes rule the phonons' mean energy, so the Huang–Rhys factor is a lower bound. This hybrid's light, as it's calculated here, wasn't checked against measurement.", "At a charge of +3, +1 and −3 at least one starting structure didn't settle, or moved atoms too far out for this cell, and is left out. That near the valence-band top, and at so high a charge, (+2/+1) may not lie in the gap at all, given the error of the correction for the cell's size."], "on DD-RSH-CAM": ["Our DFT code then relaxed the perfect cell and seven of the defect's structures in DD-RSH-CAM, on the same lattice but without dispersion forces. The perfect cell's atoms moved by up to 0.03 Å, which gained 0.03 eV, and the defect's structures were given the same moves beforehand. The valence-band top and the gap of 2.46 eV are DD-RSH-CAM's by our DFT code for the crystal's own cell, whose atoms were relaxed likewise, but on a k-mesh and with its symmetry kept. That widened the gap by 0.01 eV. DD-RSH-CAM's share of exact exchange falls from 100% at short range to 12% at long range, which is the inverse of the crystal's electronic permittivity, and is half way between at 0.4 Å.", "A charge of +2 or +3 isn't counted, since its last carriers may belong to the host, and stay near the defect only in so small a cell. But it may be a real state of the defect.", "At each structure's end our DFT code searched for a lower electronic state, with the net spin free. The atoms were held in that search, so it can miss a state that is lower only once they have moved. For the states that count it found none more than 0.03 eV lower.", "With r²SCAN+rVV10, VASP also relaxed the states that are stable or nearly so in a larger supercell, of 96 atoms whose images lie 14.4 Å apart, and corrected them likewise. That changed their energies by +0.37 eV at +3, +0.25 eV at +2, +0.13 eV at +1, +0.05 eV at 0, +0.11 eV at −1 and +0.30 eV at −3. DD-RSH-CAM wasn't run in that cell, and its energies at those charges are given the same changes. Any other charge takes the change of the nearest one that was repeated.", "That puts (+1/0) 1.63 eV and (0/−1) 0.80 eV below HSE06's conduction-band bottom.", "At a charge of −1, it has 2 Ge at 1.85 Å and 1 As at 1.87 Å, and one As atom has moved 1.1 Å away from it. At a charge of 0, with one unpaired electron and 56% of the atoms' spin on one As, it has 1 As at 1.83 Å and 2 Ge at 1.86 Å, and one As atom has moved 0.8 Å away from it. At a charge of +1, it has 1 As at 1.85 Å and 2 Ge at 1.90 Å, and one As atom has moved 1.2 Å away from it. At a charge of +2, with one unpaired electron and 77% of the atoms' spin on one Se, two As and one N, it has 1 As at 1.83 Å and 2 Ge at 1.91 Å, and one As atom has moved 1.3 Å away from it. At a charge of +3, it has 1 As at 1.78 Å and 2 Ge at 1.96 Å, and one As atom has moved 1.4 Å away from it.", "At a charge of −3 it can rearrange, but the best such structure that was found misses being stable by 0.17 eV where it comes nearest: it has 1 As at 1.83 Å and 2 Ge at 1.84 to 1.91 Å, and one Se atom has moved 0.8 Å away from it.", "The defect's own relaxation in DD-RSH-CAM gained 0.04 eV at +3, 0.04 eV at +2, 0.04 eV at +1, 0.05 eV at 0, 0.05 eV at −1, 0.04 eV at −2 and 0.05 eV at −3.", "Of that relaxation, 0.03 eV is the correction for the cell's size, mostly for the ions' polarisation beyond it. The motion and its forces are only those within the cell. By the forces that set off that motion, the phonons' mean energy is 18 meV, and so the Huang–Rhys factor is 14. That makes the band 0.16 eV wide at half its height in the cold, and 0.28 eV at 300 K. The two states' parabolas cross 1.9 eV up, which is the classical barrier to capture without light. Any error in DD-RSH-CAM's gap passes into these energies. Stiff modes rule the phonons' mean energy, so the Huang–Rhys factor is a lower bound. This hybrid's light, as it's calculated here, wasn't checked against measurement.", "At a charge of +3, +1 and −3 at least one starting structure didn't settle, or moved atoms too far out for this cell, and is left out. That near the valence-band top, and at so high a charge, (+3/+2) and (+2/+1) may not lie in the gap at all, given the error of the correction for the cell's size. The search stops at a charge of +3, though the defect may have more electrons to lose. So a level may be missing where the Fermi level is low."]}, "run_times": ["HSE06 single point, with a search for lower states, in our DFT code, 2 runs (48 to 49 atoms): 506 to 540 s each on 8 vCPUs (AMD EPYC, Intel Xeon).", "HSE06 relaxation, with a search for lower states, in our DFT code, 9 runs (48 to 49 atoms): 624 to 3,092 s each on 8 vCPUs (AMD EPYC, Intel Xeon).", "HSE06 band edges of the host in our DFT code, 2 runs (24 atoms): 61 to 111 s each on 16 vCPUs (AMD EPYC, Intel Xeon).", "HSE06 relaxation of the host's own cell in our DFT code (24 atoms): 262 s on 8 vCPUs (Intel Xeon).", "DD-RSH-CAM single point, with a search for lower states, in our DFT code, 2 runs (48 to 49 atoms): 579 to 743 s each on 8 vCPUs (AMD EPYC).", "DD-RSH-CAM relaxation, with a search for lower states, in our DFT code, 9 runs (48 to 49 atoms): 867 to 5,660 s each on 8 vCPUs (AMD EPYC, Intel Xeon).", "DD-RSH-CAM band edges of the host in our DFT code, 2 runs (24 atoms): 97 to 173 s each on 16 vCPUs (AMD EPYC).", "DD-RSH-CAM relaxation of the host's own cell in our DFT code (24 atoms): 362 s on 8 vCPUs (Intel Xeon).", "HSE06 single point of a reference in our DFT code (2 atoms): 8 s on 8 vCPUs (AMD EPYC).", "r²SCAN+rVV10 single point, with a search for lower states, in our DFT code, 4 runs (48 to 49 atoms): 44 to 103 s each on 8 vCPUs (AMD EPYC, Intel Xeon).", "r²SCAN+rVV10 single point of a reference in our DFT code (2 atoms): 3 s on 8 vCPUs (AMD EPYC).", "G₀W₀ of the host in our DFT code (24 atoms): 94 s on 16 vCPUs (AMD EPYC).", "G₀W₀ of a doped supercell in our DFT code, 2 runs (49 atoms): 171 to 185 s each on 16 vCPUs (Intel Xeon)."]}